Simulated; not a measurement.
{"defect": "a vacancy of O", "passivant": "Cl", "place": "2.7 Å into the amorphous HfO₂ from interface 1, amorphous HfO₂ under amorphous SiO₂", "stack": "amorphous HfO₂ on amorphous SiO₂", "series": ["the passivants of one O vacancy (at O80, a vacancy of O) in a stack of amorphous HfO₂ on amorphous SiO₂, by the passivant", "Cl at the O vacancy of amorphous HfO₂ in a stack of amorphous HfO₂ on amorphous SiO₂, by its depth at interface 1, amorphous HfO₂ under amorphous SiO₂"], "model": "The clean cell has 225 atoms and is 11.0 × 11.0 Å in the plane. It repeats 12 Å of amorphous HfO₂ and 12 Å of amorphous SiO₂, with no vacuum. The periodic stack has 12 Å of amorphous HfO₂ and 12 Å of amorphous SiO₂, with two abrupt interfaces and no hydrogen. Both glasses were melted and quenched together, with walls to keep their cations from mixing, on the learned potential NEP89, and then annealed on the learned potential PET-MAD, while a restraint kept the layers from polarising along the normal. This one was chosen from 12 that r²SCAN relaxed, by their energies, gaps, built-in fields and odd coordinations. r²SCAN aged it by keeping whichever of 441 local disturbances lowered it, and relaxed its atoms and its period at a fixed area. It is one model of many possible local structures.", "method": "Plane-wave PAW DFT in our DFT code, with waves that fade out about a cutoff of 510 eV and end at 561, the one k-point (¼, ¼, ¼) and 0.01 eV of Gaussian smearing. The meta-GGA r²SCAN and the screened hybrid HSE06 each relaxed all the atoms, at a fixed lattice. The learned potential PET-MAD, which knows no charge, relaxed 64 starts of the bare defect and 42 with the passivant, and proposed their forms. Rough neutral single points, and then the relaxed states' orbitals, suggested which charges could be stable with the Fermi level between about -0.2 and 5.8 eV on HSE06's scale below. No charge past ±4 was tried, nor past ±2 in a cell that differs from the clean one only by an O atom or an added H. r²SCAN relaxed the likeliest forms, and any that were built by rule, with the charge +2, +1, 0 or −1 when bare and +3, +2, +1, 0, −1, −2 or −3 with the passivant. In each charge that the bare defect or the passivated one held, it also relaxed any new form among the lowest two that another learned potential found from those forms and 32 or more distortions. For the bare and the passivated defect that search had two rounds, whose starts and forms are counted together, repeats included. The second had more and other distortions, and handed up to twice as many forms to r²SCAN. HSE06 relaxed the lowest of them, and further starts. Each charge's lowest state was then solved again with a free spin and a search for lower electronic states. A charge counts only if it stays at the defect, and its periodic images are removed by this study's own solution of Komsa and Pasquarello's model for layered dielectrics. The single points are only of the charges that HSE06 holds. So small a cell can't show a shallow level. A layer's band edges are calculated apart, in the same functional on a k-mesh, and lined up by the potential at its inner atoms. They are the bulk material's, and lack a thin layer's confinement, though a monolayer's are those of the lone sheet. A crystal's have r²SCAN's shift from spin–orbit coupling, which nothing else has, and a glass's lie in the tails of its bands. No energy has vibrations or temperature.", "known_errors": "Against 10 measured activation energies of H₂'s reaction with dangling bonds and of the H's loss, with zero-point terms, HSE06 was 0.35 eV off on average (16% of their size). That missed our marks, but beat predicting no change between like cases. The others' mean misses were: HISS 0.36 eV (17%), r²SCAN 0.39 eV (18%). At the Si and Ge of a channel, its barriers counted from H₂ in the gas were on average 0.33 eV too low (21%), and its energies to free an H atom 0.48 eV too high (18%). Some of the measured barriers count from H₂ dissolved in the oxide, which could move that first error by 0.1 eV (6%) either way. Those are all in Si, SiGe, SiC or SiO₂, and no other material's, passivant's or step's energy was checked. r²SCAN's anharmonic X–H stretches were on average 2.6% from 12 measured ones, some of them on free surfaces. That failed our check, as it did no better between like cases than predicting no change. Against 10 measured levels of dangling bonds at Si and SiC under SiO₂, HSE06 was 0.58 eV off on average (28% of the gap). That failed our check, as it did no better between like cases than predicting no change. On Si its +1/0 levels were on average 0.31 eV too low (28%), and its 0/−1 levels 0.13 eV too high (12%). On SiC those of a C adatom over a second-layer C, which may not be the measured centre, were 2.01 eV too high (62%). Against 46 measured levels of main-group defects in bulk crystals, placed in the middle of such stacks' channels, HSE06 gave a value for 43, and was 0.13 eV off on average (7% of the gap). That missed our marks, but beat predicting no change between like cases. Against 24 measured levels of transition metals placed likewise, HSE06 was 0.18 eV off on average (13% of the gap). That passed our check. Against 9 measured levels in insulators, which are less surely assigned, HSE06 gave a value for 7, and was 0.54 eV off on average (8% of the insulator's calculated gap), mostly too low. That missed our marks, but beat predicting no change between like cases. Against 36 measured valence offsets at insulators, HSE06 was 0.73 eV off on average (36% of their size), mostly too low. That missed our marks, but beat predicting no change between like cases. HSE06's isotropic hyperfine couplings were a median of 22% from 9 measured ones. That missed our marks, but beat predicting no change between like cases. This stack's HSE06 barrier for holes from amorphous HfO₂ into amorphous SiO₂, as a mean over its interfaces, is 0.37 eV (36%) under the median of 2 laboratories' measurements. A 4×4 k-mesh moved r²SCAN's formation energies of seven defects by up to 0.03 eV (about 1%) in a stack on Si that is 12 Å wide, and a Si vacancy's by 0.18 eV (about 5%) in one of 11 Å. The search for forms had one round unless the method says two, and it can miss a lower one, above all in a glass. After one round, a harder search put some charge over 0.1 eV lower in r²SCAN in 18 of 70 random defects, by 0.55 eV on average (19% of those formation energies) and up to 1.3. After two, a third round did so in 8 of 50 others, by 0.47 eV on average (23% of those formation energies) and up to 1.0. A state with fewer than two unpaired electrons had our DFT code's light search for lower electronic states, and its standard one lowered none of 180 such states. In 139 defects, VASP's r²SCAN levels on the same structures differed by 0.02 eV on average (0.8% of the first layer's HSE06 gap). In 73 cases drawn at random, a wider search from another seed found a passivated form over 0.1 eV lower in r²SCAN for 21, by up to 3.44 eV (74% of its binding energy). In 69 cases, VASP's r²SCAN binding energy on the same structures differed by 0.03 eV on average (0.5%).", "notes": ["No binding energy is given at the valence edge in HSE06 and HISS. There the passivated cell alone has put two holes into a further bond between the stack's own O atoms, as the oxides of Hf and In can by themselves, so that gain would pass for the passivant's doing. The two cells' effects on the gap may differ for the same reason.", "Bare: In HSE06's charge +2 the stack has rebonded well beyond the defect, and an atom over 5 Å away has moved by over 1 Å. Its energy and levels include that rearrangement.", "Bare: No vacancy was annealed. An ionic glass can close up around an ionised one, so charge +2 may reach lower forms, which would raise its levels. In two bulk cells of amorphous IGZO, anneals gained 0.5 to 0.9 eV, though much of that may have been the glass's own ageing.", "Bare: A level within about 1 eV of an edge of amorphous HfO₂ may be that of a carrier which the glass traps by itself, beside the defect.", "With the passivant: In HSE06's charge +3 the stack's own anions have bonded to each other (O79–O224), which takes two holes. A level that makes such a bond may be the stack's own, and the search reaches it beside only some defects.", "With the passivant: A level within about 1 eV of an edge of amorphous HfO₂ may be that of a carrier which the glass traps by itself, beside the defect.", "Bare: In HSE06's charge +2 and +1 the atoms that have moved or rebonded reach nearly or right across the cell, so that form may need its own periodic images. "], "conventions": "Edges, levels and orbitals count from each functional's own valence edge of amorphous HfO₂, where that layer comes nearest to the bare defect. A built-in field makes that edge vary with depth, which moves any energy that changes the charge. A binding energy is what it takes to remove the passivant, and a reaction energy is negative where passivation gives energy off. An energy at an edge or at mid-gap has the Fermi level there in amorphous HfO₂, and each defect in its lowest held charge. Atoms keep their numbers in the clean stack, added ones follow those, and z runs across the layers. Each near atom is at its periodic image nearest the defect, so a bond may cross the cell's edge. An IAO charge is an atom's charge in our DFT code's intrinsic atomic orbitals.", "band_edges_eV": {"HSE06": {"amorphous HfO₂": {"valence": 0.0, "conduction": 5.55}, "amorphous SiO₂": {"valence": -0.79, "conduction": 6.68}}, "HISS": {"amorphous HfO₂": {"valence": 0.0, "conduction": 6.36}, "amorphous SiO₂": {"valence": -0.89, "conduction": 7.65}}, "TASK": {"amorphous HfO₂": {"valence": 0.0, "conduction": 5.32}, "amorphous SiO₂": {"valence": -0.8, "conduction": 7.69}}, "r²SCAN": {"amorphous HfO₂": {"valence": 0.0, "conduction": 4.44}, "amorphous SiO₂": {"valence": -0.71, "conduction": 5.66}}}, "binding_energy_eV": {"against a free Cl atom": {"with both in charge +1": {"HSE06": 3.2, "HISS": 3.3, "r²SCAN": 3.47}, "with both in charge 0": {"HSE06": 3.09, "HISS": 3.22, "r²SCAN": 3.4}, "at mid-gap": {"HSE06": 1.91, "r²SCAN": 2.41}, "at the conduction edge": {"HSE06": 4.81, "HISS": 5.03, "r²SCAN": 4.2}}}, "effect on the gap of amorphous HfO₂": {"bare, it has a deep level in the gap; with the passivant, it has a deep level in the gap": ["HSE06", "HISS", "TASK", "r²SCAN"]}, "lowest_held_charges_as_the_Fermi_level_rises_through_that_gap": {"bare": {"HSE06": ["+2", "+1", "0"], "HISS": ["+2", "+1", "0"], "TASK": ["+2", "+1", "0"], "r²SCAN": ["+2", "+1", "0"]}, "passivated": {"HSE06": ["+3", "+1", "0", "−1", "−3"], "HISS": ["+3", "+1", "0", "−1", "−3"], "TASK": ["+1", "0", "−2", "−3"], "r²SCAN": ["+3", "+1", "0", "−1", "−2", "−3"]}}, "charge_transition_levels_eV": {"bare": {"+2/+1": {"HSE06": 4.07, "HISS": 4.66, "TASK": 3.67, "r²SCAN": 3.29}, "+1/0": {"HSE06": 4.37, "HISS": 5.06, "TASK": 3.73, "r²SCAN": 3.61}}, "passivated": {"+3/+2, which are never the lowest together in HSE06": {"HSE06": 1.04, "HISS": 1.52, "TASK": -0.18, "r²SCAN": 0.11}, "+3/+1": {"HSE06": 0.78, "HISS": 1.23, "TASK": -0.2, "r²SCAN": 0.0}, "+2/+1, which are never the lowest together in HSE06": {"HSE06": 0.53, "HISS": 0.94, "TASK": -0.22, "r²SCAN": -0.11}, "+1/0": {"HSE06": 4.49, "HISS": 5.14, "TASK": 4.07, "r²SCAN": 3.68}, "0/−1": {"HSE06": 4.82, "HISS": 5.59, "TASK": 4.42, "r²SCAN": 4.06}, "−1/−2, which are never the lowest together in HSE06": {"HSE06": 5.08, "HISS": 5.86, "TASK": 4.37, "r²SCAN": 4.16}, "−1/−3": {"HSE06": 5.06, "HISS": 5.84, "TASK": 4.51, "r²SCAN": 4.23}, "−2/−3, which are never the lowest together in HSE06": {"HSE06": 5.04, "HISS": 5.82, "TASK": 4.66, "r²SCAN": 4.3}}}, "agreement_of_the_functionals": {"spread_of_the_binding_energy_at_mid-gap": "0.59 eV, or 31% of HSE06's binding energy", "all_give_the_reaction_with_the_elements_one_sign": true}, "bare_at_mid-gap_in_HSE06": [{"charge": "+2", "net_spin_moment_mu_B": 0, "atoms": [{"atom": "Hf3", "bonds_angstrom": {"O78": 1.948, "O79": 2.04, "O120": 2.052, "O109": 2.082, "O114": 2.196, "O97": 2.702}, "iao_charge": 1.53, "iao_charge_in_the_clean_stack": 1.56}, {"atom": "Hf24", "bonds_angstrom": {"O72": 1.903, "O195": 2.002, "O222": 2.009, "O162": 2.097, "O191": 2.144}, "iao_charge": 1.62, "iao_charge_in_the_clean_stack": 1.61}, {"atom": "Hf6", "bonds_angstrom": {"O107": 2.008, "O171": 2.011, "O119": 2.055, "O98": 2.121, "O79": 2.158, "O191": 2.319}, "iao_charge": 1.58, "iao_charge_in_the_clean_stack": 1.6}, {"atom": "Hf1", "bonds_angstrom": {"O210": 1.917, "O224": 2.027, "O215": 2.038, "O47": 2.053, "O161": 2.28, "O77": 2.319}, "iao_charge": 1.57, "iao_charge_in_the_clean_stack": 1.58}, {"atom": "O43", "bonds_angstrom": {"Hf19": 2.079, "Hf14": 2.103, "Hf35": 2.147}, "bond_angles_degrees": [92.4, 96.5, 151.7], "iao_charge": -0.79, "iao_charge_in_the_clean_stack": -0.81}, {"atom": "O79", "bonds_angstrom": {"Hf3": 2.04, "Hf35": 2.135, "Hf6": 2.158}, "bond_angles_degrees": [95.1, 115.8, 124.6], "iao_charge": -0.77, "iao_charge_in_the_clean_stack": -0.74}, {"atom": "O77", "bonds_angstrom": {"Hf23": 1.974, "Hf33": 2.078, "Hf1": 2.319}, "bond_angles_degrees": [87.4, 95.1, 168.2], "iao_charge": -0.75, "iao_charge_in_the_clean_stack": -0.76}, {"atom": "Hf10", "bonds_angstrom": {"O215": 1.926, "O179": 1.93, "O177": 1.974, "O91": 2.003, "O220": 2.45}, "iao_charge": 1.57, "iao_charge_in_the_clean_stack": 1.6}], "distances_across_the_defect_angstrom": {"Hf3–Hf6": 3.72, "Hf24–Hf6": 3.85, "Hf3–Hf24": 4.4}, "new_bonds_angstrom": {"Hf1–O77": 2.32, "Hf1–O161": 2.28, "Hf3–O97": 2.7, "Hf6–O79": 2.16, "Hf22–O216": 2.67, "Hf23–O58": 2.49}, "broken_bonds_angstrom": {"Hf1–O43": 3.25, "Hf1–O79": 3.95, "Hf6–O77": 3.47, "Hf10–O195": 3.07, "Hf31–O89": 2.85}, "largest_move_of_a_host_atom_angstrom": {"within 5 Å": 0.94, "beyond": 1.08}, "localised_orbitals": [{"eV": 5.14, "spin": "both", "filling": 0.0, "share_on_the_near_atoms": 0.52, "largest_shares": {"Hf3": 0.19, "Hf2": 0.05, "Hf6": 0.04, "Hf24": 0.04}}], "included_correction_for_periodic_images_eV": 0.08}], "passivated_in_HSE06": [{"charge": "+3", "net_spin_moment_mu_B": 0, "atoms": [{"atom": "Cl226", "bonds_angstrom": {"Hf3": 2.588, "Hf6": 2.646, "Hf24": 3.06, "Hf35": 3.069}, "bond_angles_degrees": [76.9, 79.6, 94.8, 109.4, 122.9, 152.9], "iao_charge": -0.27}, {"atom": "Hf1", "bonds_angstrom": {"O210": 1.869, "O215": 1.983, "O47": 2.015, "O79": 2.099, "O161": 2.272, "O224": 2.291}, "iao_charge": 1.55, "iao_charge_in_the_clean_stack": 1.58}, {"atom": "O43", "bonds_angstrom": {"Hf14": 2.088, "Hf19": 2.091, "Hf35": 2.186}, "bond_angles_degrees": [92.8, 96.7, 154.0], "iao_charge": -0.8, "iao_charge_in_the_clean_stack": -0.81}, {"atom": "Hf3", "bonds_angstrom": {"O78": 1.951, "O109": 2.043, "O120": 2.061, "O97": 2.192, "O64": 2.296, "O114": 2.344, "Cl226": 2.588}, "iao_charge": 1.45, "iao_charge_in_the_clean_stack": 1.56}, {"atom": "O79", "bonds_angstrom": {"O224": 1.471, "Hf1": 2.099, "Hf35": 2.114}, "bond_angles_degrees": [77.6, 79.1, 129.8], "iao_charge": -0.4, "iao_charge_in_the_clean_stack": -0.74}], "new_bonds_angstrom": {"Hf1–O161": 2.27, "Hf3–O64": 2.3, "Hf3–O97": 2.19, "Hf3–Cl226": 2.59, "Hf6–Cl226": 2.65, "Hf14–O50": 2.62, "Hf22–O216": 2.6, "Hf23–O58": 2.5, "Hf24–Cl226": 3.06, "Hf35–Cl226": 3.07, "O79–O224": 1.47}, "broken_bonds_angstrom": {"Hf1–O43": 3.24, "Hf3–O79": 3.43}, "largest_move_of_a_host_atom_angstrom": {"within 5 Å": 1.3, "beyond": 0.48}, "included_correction_for_periodic_images_eV": 0.12}, {"charge": "+2", "net_spin_moment_mu_B": 1, "atoms": [{"atom": "Cl226", "bonds_angstrom": {"Hf3": 2.533, "Hf6": 2.568, "Hf24": 2.709}, "bond_angles_degrees": [91.1, 124.6, 126.4], "iao_charge": -0.15}, {"atom": "O79", "bonds_angstrom": {"Hf35": 2.139, "Hf1": 2.242, "Hf3": 2.35}, "bond_angles_degrees": [95.3, 123.6, 139.6], "iao_charge": -0.53, "iao_charge_in_the_clean_stack": -0.74}], "new_bonds_angstrom": {"Hf3–O64": 2.58, "Hf3–O97": 2.25, "Hf3–Cl226": 2.53, "Hf6–Cl226": 2.57, "Hf24–Cl226": 2.71}, "largest_move_of_a_host_atom_angstrom": {"within 5 Å": 0.79, "beyond": 0.37}, "hirshfeld_spins": {"O79": 0.66, "O224": 0.17, "Cl226": 0.13}, "hyperfine_couplings_MHz": [{"atom": "O79", "isotope": "O-17", "isotropic": -51.9, "principal_values": [-280.8, 61.8, 63.4]}, {"atom": "Cl226", "isotope": "Cl-35", "isotropic": 62.5, "principal_values": [37.8, 38.1, 111.7]}, {"atom": "O224", "isotope": "O-17", "isotropic": -18.7, "principal_values": [-79.8, 11.6, 12.1]}, {"atom": "Hf24", "isotope": "Hf-177", "isotropic": 2.7, "principal_values": [0.9, 1.0, 6.1]}], "localised_orbitals": [{"eV": 1.79, "spin": "down", "filling": 0.0, "share_on_the_near_atoms": 0.78, "largest_shares": {"O79": 0.59, "O224": 0.15, "Cl226": 0.13}}], "included_correction_for_periodic_images_eV": 0.02}, {"charge": "+1", "net_spin_moment_mu_B": 0, "atoms": [{"atom": "Cl226", "bonds_angstrom": {"Hf3": 2.498, "Hf6": 2.541, "Hf24": 2.591}, "bond_angles_degrees": [95.3, 121.5, 134.2], "iao_charge": -0.19}], "new_bonds_angstrom": {"Hf3–O97": 2.35, "Hf3–Cl226": 2.5, "Hf6–Cl226": 2.54, "Hf24–Cl226": 2.59}, "largest_move_of_a_host_atom_angstrom": {"within 5 Å": 0.65}, "included_correction_for_periodic_images_eV": 0.0, "near_atoms_angstrom": {"Cl226": [0.0, -0.08, 0.06], "Hf3": [-1.29, 1.31, -1.57], "Hf6": [1.33, -2.11, -0.68], "O79": [-2.27, -0.5, -1.19], "Hf24": [1.51, 0.47, 2.09], "O191": [1.29, -1.59, 1.73], "O114": [-1.51, 2.35, 0.58], "O107": [1.98, -0.71, -1.98], "O162": [0.57, 2.85], "O109": [0.57, 2.38, -1.7], "O222": [1.1, 2.36, 1.52], "O120": [0.24, -3.09], "O195": [3.03, 0.91, 0.58], "O210": [-2.96, -0.4, 1.51], "O171": [-0.09, -2.63, -2.21], "Hf20": [2.21, 2.71, -0.29], "Hf36": [-2.51, 1.34, 2.18]}}, {"charge": "0", "net_spin_moment_mu_B": 1, "atoms": [{"atom": "Cl226", "bonds_angstrom": {"Hf3": 2.538, "Hf6": 2.554, "Hf24": 2.593}, "bond_angles_degrees": [94.4, 117.2, 141.1], "iao_charge": -0.21}, {"atom": "Hf3", "bonds_angstrom": {"O78": 1.969, "O120": 2.055, "O79": 2.103, "O97": 2.232, "O109": 2.235, "Cl226": 2.538}, "iao_charge": 1.24, "iao_charge_in_the_clean_stack": 1.56}, {"atom": "Hf2", "bonds_angstrom": {"O103": 2.039, "O120": 2.111, "O108": 2.119, "O105": 2.176, "O211": 2.185, "O97": 2.187, "O89": 2.362}, "iao_charge": 1.36, "iao_charge_in_the_clean_stack": 1.54}, {"atom": "O114", "bonds_angstrom": {"Hf36": 2.088, "Hf25": 2.102, "Hf40": 2.152}, "bond_angles_degrees": [104.0, 104.3, 111.3], "iao_charge": -0.8, "iao_charge_in_the_clean_stack": -0.81}], "new_bonds_angstrom": {"Hf3–O97": 2.23, "Hf3–Cl226": 2.54, "Hf6–Cl226": 2.55, "Hf24–Cl226": 2.59}, "broken_bonds_angstrom": {"Hf3–O114": 2.87}, "largest_move_of_a_host_atom_angstrom": {"within 5 Å": 0.8}, "hirshfeld_spins": {"Hf2": 0.28}, "hyperfine_couplings_MHz": [{"atom": "Hf3", "isotope": "Hf-177", "isotropic": 168.0, "principal_values": [159.8, 161.9, 182.5]}, {"atom": "Hf2", "isotope": "Hf-177", "isotropic": 28.9, "principal_values": [15.3, 20.8, 50.5]}, {"atom": "O120", "isotope": "O-17", "isotropic": -5.7, "principal_values": [-13.8, -1.9, -1.4]}, {"atom": "O79", "isotope": "O-17", "isotropic": -1.4, "principal_values": [-7.3, 1.4, 1.6]}], "localised_orbitals": [{"eV": 3.64, "spin": "up", "filling": 1.0, "share_on_the_near_atoms": 0.48, "largest_shares": {"Hf3": 0.32, "Hf2": 0.22, "O120": 0.06, "O97": 0.05}}], "included_correction_for_periodic_images_eV": 0.0}, {"charge": "−1", "net_spin_moment_mu_B": 0, "atoms": [{"atom": "Cl226", "bonds_angstrom": {"Hf24": 2.557, "Hf6": 2.568, "Hf3": 2.581}, "bond_angles_degrees": [96.6, 113.7, 149.2], "iao_charge": -0.21}, {"atom": "Hf3", "bonds_angstrom": {"O78": 1.953, "O79": 2.068, "O120": 2.094, "O97": 2.226, "O109": 2.356, "Cl226": 2.581}, "iao_charge": 1.08, "iao_charge_in_the_clean_stack": 1.56}, {"atom": "O114", "bonds_angstrom": {"Hf36": 2.073, "Hf25": 2.097, "Hf40": 2.11}, "bond_angles_degrees": [104.4, 107.4, 111.6], "iao_charge": -0.78, "iao_charge_in_the_clean_stack": -0.81}], "new_bonds_angstrom": {"Hf3–O97": 2.23, "Hf3–Cl226": 2.58, "Hf6–Cl226": 2.57, "Hf24–Cl226": 2.56}, "broken_bonds_angstrom": {"Hf3–O114": 3.05}, "largest_move_of_a_host_atom_angstrom": {"within 5 Å": 0.84, "beyond": 0.45}, "localised_orbitals": [{"eV": 3.87, "spin": "both", "filling": 1.0, "share_on_the_near_atoms": 0.43, "largest_shares": {"Hf3": 0.28, "Hf2": 0.2, "O108": 0.07, "O120": 0.06}}], "included_correction_for_periodic_images_eV": -0.02}, {"charge": "−2", "net_spin_moment_mu_B": 1, "atoms": [{"atom": "Cl226", "bonds_angstrom": {"Hf24": 2.557, "Hf6": 2.582, "Hf3": 2.594}, "bond_angles_degrees": [94.5, 122.9, 135.0], "iao_charge": -0.23}, {"atom": "Hf3", "bonds_angstrom": {"O78": 1.982, "O120": 2.055, "O79": 2.087, "O109": 2.225, "O97": 2.323, "O114": 2.584, "Cl226": 2.594}, "iao_charge": 1.25, "iao_charge_in_the_clean_stack": 1.56}, {"atom": "Hf2", "bonds_angstrom": {"O103": 2.058, "O120": 2.084, "O108": 2.111, "O211": 2.151, "O97": 2.159, "O105": 2.19, "O89": 2.502}, "iao_charge": 1.35, "iao_charge_in_the_clean_stack": 1.54}], "new_bonds_angstrom": {"Hf3–O97": 2.32, "Hf3–Cl226": 2.59, "Hf6–Cl226": 2.58, "Hf23–O191": 2.72, "Hf24–Cl226": 2.56, "O44–Si136": 2.03}, "largest_move_of_a_host_atom_angstrom": {"within 5 Å": 0.69, "beyond": 0.48}, "hirshfeld_spins": {"Hf3": 0.36, "Hf2": 0.29}, "hyperfine_couplings_MHz": [{"atom": "Hf3", "isotope": "Hf-177", "isotropic": 120.2, "principal_values": [111.7, 113.1, 135.8]}, {"atom": "Hf2", "isotope": "Hf-177", "isotropic": 42.6, "principal_values": [28.8, 35.0, 64.0]}, {"atom": "O120", "isotope": "O-17", "isotropic": -3.9, "principal_values": [-12.0, -0.2, 0.5]}, {"atom": "O108", "isotope": "O-17", "isotropic": -2.7, "principal_values": [-9.4, 0.6, 0.7]}], "localised_orbitals": [{"eV": 4.02, "spin": "up", "filling": 1.0, "share_on_the_near_atoms": 0.45, "largest_shares": {"Hf3": 0.29, "Hf2": 0.23, "O120": 0.06, "O97": 0.05}}, {"eV": 4.35, "spin": "down", "filling": 1.0, "share_on_the_near_atoms": 0.3, "largest_shares": {"Hf6": 0.24, "Hf34": 0.21, "Hf23": 0.15, "O77": 0.06}}, {"eV": 4.35, "spin": "up", "filling": 1.0, "share_on_the_near_atoms": 0.3, "largest_shares": {"Hf6": 0.24, "Hf34": 0.21, "Hf23": 0.15, "O77": 0.06}}], "included_correction_for_periodic_images_eV": 0.05}, {"charge": "−3", "net_spin_moment_mu_B": 0, "atoms": [{"atom": "Cl226", "bonds_angstrom": {"Hf24": 2.538, "Hf6": 2.587, "Hf3": 2.627}, "bond_angles_degrees": [95.7, 120.0, 142.9], "iao_charge": -0.24}, {"atom": "Hf3", "bonds_angstrom": {"O78": 1.963, "O79": 2.049, "O120": 2.081, "O97": 2.29, "O109": 2.318, "Cl226": 2.627}, "iao_charge": 1.09, "iao_charge_in_the_clean_stack": 1.56}, {"atom": "O114", "bonds_angstrom": {"Hf36": 2.041, "Hf25": 2.121, "Hf40": 2.176}, "bond_angles_degrees": [103.7, 105.5, 108.1], "iao_charge": -0.79, "iao_charge_in_the_clean_stack": -0.81}, {"atom": "Hf31", "bonds_angstrom": {"O105": 2.017, "O103": 2.079, "O115": 2.092, "O187": 2.146, "O223": 2.17, "O89": 2.258, "O203": 2.418}, "iao_charge": 1.56, "iao_charge_in_the_clean_stack": 1.58}, {"atom": "O85", "bonds_angstrom": {"Si146": 1.614, "Hf21": 2.051}, "bond_angles_degrees": [137.2], "iao_charge": -0.89, "iao_charge_in_the_clean_stack": -0.89}], "new_bonds_angstrom": {"Hf3–O97": 2.29, "Hf3–Cl226": 2.63, "Hf6–Cl226": 2.59, "Hf23–O191": 2.78, "Hf24–Cl226": 2.54, "O44–Si136": 2.07}, "broken_bonds_angstrom": {"Hf3–O114": 2.88, "Hf31–O85": 2.88}, "largest_move_of_a_host_atom_angstrom": {"within 5 Å": 0.76, "beyond": 0.68}, "localised_orbitals": [{"eV": 4.2, "spin": "both", "filling": 1.0, "largest_shares": {"Hf3": 0.26, "Hf2": 0.21, "O108": 0.06, "O120": 0.05}}, {"eV": 4.45, "spin": "both", "filling": 1.0, "share_on_the_near_atoms": 0.31, "largest_shares": {"Hf6": 0.24, "Hf34": 0.2, "Hf23": 0.15, "O180": 0.06}}], "included_correction_for_periodic_images_eV": 0.06}], "higher_forms_with_the_passivant": {"charge +3": {"HSE06": [{"eV_higher": 0.07, "net_spin_moment_mu_B": 0, "new_bonds_angstrom": {"Hf3–O64": 2.46, "Hf3–O97": 2.2, "Hf6–Cl226": 2.6, "O79–Cl226": 1.66}}], "r²SCAN": [{"eV_higher": 0.06, "net_spin_moment_mu_B": 0, "new_bonds_angstrom": {"Hf3–O64": 2.48, "Hf3–O97": 2.22, "Hf6–Cl226": 2.6, "O79–Cl226": 1.7}}, {"eV_higher": 0.26, "net_spin_moment_mu_B": 0, "new_bonds_angstrom": {"Hf3–O64": 2.27, "Hf3–O97": 2.18, "Hf3–Cl226": 2.6, "Hf6–Cl226": 2.67, "Hf14–O50": 2.53, "Hf22–O216": 2.59, "Hf35–Cl226": 2.84, "Hf36–O79": 2.15, "O79–O210": 1.51}, "broken_bonds_angstrom": {"Hf3–O79": 4.32, "Hf35–O79": 4.27}}]}, "charge 0": {"r²SCAN": [{"eV_higher": 0.17, "net_spin_moment_mu_B": 1, "new_bonds_angstrom": {"Hf3–O97": 2.4, "Hf3–Cl226": 2.53, "Hf6–Cl226": 2.56, "Hf24–Cl226": 2.58, "O44–Si136": 2.0}}, {"eV_higher": 0.51, "net_spin_moment_mu_B": 1, "new_bonds_angstrom": {"Hf3–O64": 2.81, "Hf3–O97": 2.43, "Hf3–Cl226": 2.54, "Hf6–Cl226": 2.52, "Hf9–O100": 2.8, "Hf24–Cl226": 2.6, "O44–Si136": 1.98}, "broken_bonds_angstrom": {"Hf6–O191": 3.25}}]}, "charge −1": {"HSE06": [{"eV_higher": 0.24, "net_spin_moment_mu_B": 0, "new_bonds_angstrom": {"Hf3–O97": 2.52, "Hf3–Cl226": 2.55, "Hf6–Cl226": 2.57, "Hf23–O191": 2.67, "Hf24–Cl226": 2.56, "O44–Si136": 1.99}, "broken_bonds_angstrom": {"Hf34–O86": 2.94}}], "r²SCAN": [{"eV_higher": 0.16, "net_spin_moment_mu_B": 0, "new_bonds_angstrom": {"Hf3–O97": 2.47, "Hf3–Cl226": 2.56, "Hf6–Cl226": 2.57, "Hf23–O191": 2.66, "Hf24–Cl226": 2.56, "O44–Si136": 1.99}}]}, "charge −3": {"r²SCAN": [{"eV_higher": 0.22, "net_spin_moment_mu_B": 0, "new_bonds_angstrom": {"Hf3–O97": 2.48, "Hf3–Cl226": 2.51, "Hf6–Cl226": 2.48, "Hf14–O171": 2.55, "Hf20–Cl226": 3.07, "Hf24–Cl226": 2.59, "O44–Si136": 1.91}, "broken_bonds_angstrom": {"Hf6–O191": 3.38, "Hf31–O85": 2.96, "Hf33–O195": 3.05}}]}}, "run_times": ["r²SCAN relaxation in our DFT code, 16 runs (224 to 225 atoms): 95 to 546 s each on 16 vCPUs (AMD EPYC, Intel Xeon).", "search of the defect's forms with the learned potential PET-MAD, 4 runs (224 to 225 atoms): 153 to 421 s each on 16 vCPUs (AMD EPYC, Intel Xeon).", "r²SCAN single point with a search for lower states in our DFT code, 4 runs (224 to 225 atoms): 203 to 533 s each on 16 vCPUs (AMD EPYC).", "r²SCAN rough single points on the proposed forms in our DFT code, 5 runs (224 to 225 atoms): 45 to 187 s each on 16 vCPUs (AMD EPYC, AMD EPYC 9755, Intel Xeon, Intel Xeon 6975P-C).", "relaxations with a learned potential, and not DFT, 18 runs (224 to 225 atoms): 7 to 18 s each on one shared H100.", "HSE06 relaxation in our DFT code (225 atoms): 633 s on 16 vCPUs (AMD EPYC).", "HSE06 single point with a search for lower states in our DFT code, 4 runs (224 to 225 atoms): 45 to 57 s each on one H200.", "HSE06 relaxation in our DFT code, 5 runs (224 atoms): 17 to 53 s each on one H200.", "HISS single point with a search for lower states in our DFT code, 4 runs (224 to 225 atoms): 59 to 75 s each on one H200.", "TASK single point with a search for lower states in our DFT code, 4 runs (224 to 225 atoms): 191 to 568 s each on 16 vCPUs (AMD EPYC).", "r²SCAN relaxation in our DFT code, 21 runs (225 atoms): 15 to 41 s each on one H100.", "r²SCAN single point with a search for lower states in our DFT code, 8 runs (225 atoms): 15 to 27 s each on one H100.", "HSE06 relaxation in our DFT code, 9 runs (225 atoms): 22 to 57 s each on one H100.", "HSE06 single point with a search for lower states in our DFT code, 7 runs (225 atoms): 48 to 69 s each on one H100.", "HISS single point with a search for lower states in our DFT code, 7 runs (225 atoms): 61 to 91 s each on one H100.", "TASK single point with a search for lower states in our DFT code, 7 runs (225 atoms): 15 to 27 s each on one H100."]}